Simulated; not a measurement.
{"formula": "Sc4Mg3Au", "space_group": "P4/mmm", "property": "plasma frequency and Fermi velocity", "method": {"name": "r²SCAN", "program": "The DFT code and BoltzTraP2 26.3.1", "known_error": "In our tests on 28 metals, its plasma frequencies missed the measured ones by 13% in the median and were mostly too high, most of all in the magnets Fe and FeSn, at 1.7 and 2.6 times the measured."}, "notes": ["BoltzTraP2 interpolated the bands from 304 irreducible k-points. The sums over the Fermi surface are at 300 K, without spin–orbit coupling. The plasma frequency is Drude's, unscreened. All electrons are taken to have one mean free path λ, which isn't calculated. Correlations that make electrons heavier are left out.", "These are the figures of the magnetic order that is given, and can change much with that order."], "caution": "The crystal's structure or ground state is in some doubt; see the notes after the results.", "structure": {"cell": {"a": 3.523, "c": 14.222}, "sites": [["Sc", "2g", 0, 0, 0.132], ["Sc", "2g", 0, 0, 0.3895], ["Mg", "1c", 0.5, 0.5, 0], ["Mg", "2h", 0.5, 0.5, 0.2584], ["Au", "1d", 0.5, 0.5, 0.5]], "relaxed_in": "r²SCAN", "starting_structure": "a calculated one from the Alexandria database"}, "values": {"plasma_frequency_eV": 3.53, "rms_fermi_velocity_1e5_m_per_s": 4.11, "resistivity_times_mean_free_path_1e-16_ohm_m2": 17.4, "lowest_plasma_frequency_eV": 3.22, "highest_plasma_frequency_eV": 3.68, "resistivity_times_mean_free_path_along_best_axis_1e-16_ohm_m2": 15.7, "resistivity_times_mean_free_path_along_worst_axis_1e-16_ohm_m2": 22.1}, "ground_state": {"method": "r²SCAN", "program": "dft", "energy_above_hull_meV_per_atom": 38, "magnetic_order": "antiferromagnetic", "kind_of_order_is_decided_in_this_method": false}, "notes_on_the_results": {"notes": ["The plasma frequency is 3.68 eV in the ab plane and 3.22 along c, with a root mean square of 3.53. On their own k-mesh, these sums have 0.62 states per eV and atom at the Fermi level.", "The resistivity times λ is 15.7 × 10⁻¹⁶ Ω m² in the ab plane and 22.1 along c, with a harmonic mean of 17.4.", "The remaining notes are on the crystal's structure and ground state.", "The magnetic order is undecided, since the lowest states are too close to rank with confidence. DFT often gives a metal weak moments that the real one lacks, so this one's may not be real."]}, "run_times": {"this_property": ["r²SCAN single point with band energies, 5 runs (8 atoms, 484 k-points, spin-polarised): from 20 s (bands at 304 k-points) to 37 s (bands at 320 k-points) on 16 vCPUs (AMD EPYC), summing to 2.2 min.", "BoltzTraP2, band interpolation and Boltzmann transport, 3 runs (8 atoms, 18 bands): from 6 s (56 irreducible k-points) to 8 s (128 irreducible k-points) on 4 vCPUs (AMD EPYC), summing to 20 s.", "Together these used 37 vCPU-minutes."]}}